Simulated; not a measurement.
{"title": "Zr dissolved in Ni₂Si", "series": ["Guests in Ni₂Si, on the Ni site", "Guests in Ni₂Si, on the Si site", "Zr in silicides, on a metal's site", "Zr in silicides, on a non-metal's site"], "method": "Plane-wave PAW DFT in our DFT code, in a neutral periodic cell of the ideal crystal, of fixed size, at 0 K, with no zero-point energy or spin–orbit coupling. The learned potential PET-OMat-S 1.0 proposed starting structures, and gives none of the values. r²SCAN relaxed them with quicker settings: a 2×2×2 k-mesh, a smearing of 0.2 eV, coarser grids, larger cores for a host's late metals, and plane waves that fade out around 390 eV. r²SCAN's energies are single points at those structures, on a 7×7×6 mesh (interpolated from a coarser one) with that cutoff at 510 eV and a search for lower electronic and magnetic states, and are extrapolated from a smearing of 0.1 eV to none. PBEsol, RPBE and optB86b-vdW gave single points on the coarse mesh, with spin only where r²SCAN has moments and with those structures stretched to each one's own lattice, and take r²SCAN's correction for the mesh.", "definitions": "A solution energy is that of putting one guest atom in the crystal, and is positive where that costs energy. The guest comes from hexagonal close-packed Zr. A removed host atom goes to a reservoir at either of two limits. Each is where the host meets that pure element (face-centred cubic Ni; diamond-cubic Si) or, if that comes first, where the other element's vacancies cost nothing. Each method has its own limits, which are named as in r²SCAN. These are outer bounds, which ignore antisites, the host's other compounds and any that the guest would form. A relaxation volume is by how much the defect would swell the crystal at a fixed shape (which the bulk modulus also assumes), from the cell's pressure. The strain energy is roughly what that swelling would take off the solution energy, and hasn't been taken off. A route's highest saddle includes the making of any vacancy, and so is its activation energy in equilibrium, along its easiest direction. Routes and sites that aren't listed aren't compared, and may be lower.", "known_errors": "These solution energies haven't been checked against measurements. In compounds, activation energies were on average 51% off the measured ones, and 9 of 10 were too high. That misses our mark for the values. In tests, a final mesh 1.6 times as dense moved 9 solution energies by 0.03 eV on average (0.9% of their size, and 0.06 eV at most). Cells of twice the size moved 15 solution energies by 0.05 eV on average (1.4% of their size, and 0.19 eV at most). VASP in our DFT code's place moved 9 solution energies by 0.01 eV on average (0.3% of their size, and 0.03 eV at most).", "doubts": ["Some of these results are doubtful; see the notes after them."], "host": {"name": "Ni₂Si", "structure": "Co₂Si type", "space_group": "Pnma (62)", "r²SCAN lattice constants, Å": [4.93, 3.698, 7.01], "r²SCAN bulk modulus, GPa": 219, "supercell": "96 sites, at least 10.19 Å from their images", "formation energy, eV per atom": {"r²SCAN": -0.53, "PBEsol": -0.62, "RPBE": -0.51, "optB86b-vdW": -0.54}, "r²SCAN mean Bader charges, e": {"Ni": -0.28, "Si": 0.56}, "r²SCAN chemical potentials, in eV from the pure elements'": {"Ni-rich": {"Ni": 0.0, "Si": -1.58}, "Si-rich": {"Ni": -0.79, "Si": 0.0}}}, "sites": {"on the Ni site": {"solution energy, eV": {"against pure Ni": {"r²SCAN": 1.02, "PBEsol": 1.09, "RPBE": 0.72, "optB86b-vdW": 0.82}, "Ni-rich": {"r²SCAN": 1.02, "PBEsol": 1.09, "RPBE": 0.72, "optB86b-vdW": 0.82}, "Si-rich": {"r²SCAN": 0.23, "PBEsol": 0.15, "RPBE": -0.05, "optB86b-vdW": 0.01}}, "agreement": "r²SCAN, PBEsol, RPBE and optB86b-vdW put its value against pure Ni from 0.72 to 1.09 eV, a spread of 36% of r²SCAN's value.", "in r²SCAN": {"guest's nearest atoms' distances, Å": {"Si": [2.6, 2.6, 2.64, 2.7, 2.7, 3.32], "Ni": [2.62, 2.62, 2.63, 2.65, 2.7, 2.74, 2.74, 2.77, 3.18, 3.18]}, "guest's Bader charge, e": 1.54, "guest's Bader volume, Å³": 11.6, "guest's moment, μB": 0.0, "relaxation volume, Å³": 15.0, "those distances in the perfect crystal, Å": {"Si": [2.32, 2.32, 2.39, 2.55, 2.55], "Ni": [2.54, 2.54, 2.54, 2.54, 2.56, 2.61, 2.69, 2.69]}, "guest's distance from the site, Å": 0.09, "largest move of a host atom, Å": 0.38, "strain energy of the fixed cell, eV": 0.15, "atoms around the guest (x y z from it, Å)": "Si -1.63 1.95 -0.58; Si -1.63 -1.95 -0.58; Ni 1.58 1.84 -0.99; Ni 1.58 -1.84 -0.99; Ni 2.54 0.00 0.70; Si 1.08 0.00 -2.41; Ni 0.70 0.00 2.56; Si 1.30 1.92 1.38; Si 1.30 -1.92 1.38; Ni -2.60 0.00 0.71; Ni -1.09 1.86 1.69; Ni -1.09 -1.86 1.69; Ni -2.13 0.00 -1.77; Ni -0.46 1.74 -2.62; Ni -0.46 -1.74 -2.62; Si -1.60 0.00 2.92", "each Wyckoff site's energy over the lowest, with the quicker settings, eV": [["4c", 0.0], ["4c", 0.76]]}}, "on the Si site": {"solution energy, eV": {"against pure Si": {"r²SCAN": 1.3, "PBEsol": 1.4, "RPBE": 1.11, "optB86b-vdW": 1.06}, "Ni-rich": {"r²SCAN": -0.28, "PBEsol": -0.47, "RPBE": -0.44, "optB86b-vdW": -0.55}, "Si-rich": {"r²SCAN": 1.3, "PBEsol": 1.4, "RPBE": 1.11, "optB86b-vdW": 1.06}}, "agreement": "r²SCAN, PBEsol, RPBE and optB86b-vdW put its value against pure Si from 1.06 to 1.40 eV, a spread of 26% of r²SCAN's value.", "in r²SCAN": {"guest's nearest atoms' distances, Å": {"Ni": [2.45, 2.45, 2.48, 2.48, 2.5, 2.52, 2.56, 2.62, 2.71, 2.71, 3.18], "Si": [3.02, 3.04, 3.04, 3.15]}, "guest's Bader charge, e": 1.54, "guest's Bader volume, Å³": 11.5, "guest's moment, μB": 0.0, "relaxation volume, Å³": 10.9, "those distances in the perfect crystal, Å": {"Ni": [2.29, 2.29, 2.29, 2.3, 2.32, 2.32, 2.39, 2.55, 2.55, 2.68]}, "guest's distance from the site, Å": 0.15, "largest move of a host atom, Å": 0.24, "strain energy of the fixed cell, eV": 0.08, "atoms around the guest (x y z from it, Å)": "Ni 0.76 2.01 1.18; Ni 0.76 -2.01 1.18; Ni -1.20 2.02 -0.82; Ni -1.20 -2.02 -0.82; Ni -0.80 0.00 2.37; Ni -0.05 0.00 -2.52; Ni 2.55 0.00 0.26; Ni -2.60 0.00 0.31; Ni 1.30 -1.94 -1.39; Ni 1.30 1.94 -1.39; Si -2.29 0.00 -1.97; Si -1.92 -1.85 1.47; Si -1.92 1.85 1.47; Si 2.41 0.00 -2.03; Ni 1.72 0.00 2.67"}}}, "compared": {"Ni-rich": {"lowest of these sites": {"r²SCAN": "Si site", "PBEsol": "Si site", "RPBE": "Si site", "optB86b-vdW": "Si site"}, "each route's highest saddle over the guest on its lowest site, eV": {"by Ni vacancies": {"r²SCAN": 3.83, "PBEsol": 4.2, "RPBE": 3.55, "optB86b-vdW": 3.87}}}, "Si-rich": {"lowest of these sites": {"r²SCAN": "Ni site", "PBEsol": "Ni site", "RPBE": "Ni site", "optB86b-vdW": "Ni site"}, "each route's highest saddle over the guest on its lowest site, or in a pair with a vacancy where that lies lower, eV": {"by Ni vacancies": {"r²SCAN": 1.83, "PBEsol": 1.85, "RPBE": 1.63, "optB86b-vdW": 1.73}}, "such a pair's depth under the lowest site, with its vacancy paid for and with no clusters, eV": {"on Ni sites": {"r²SCAN": 0.09, "PBEsol": 0.14, "RPBE": 0.01, "optB86b-vdW": 0.03}}}}, "notes_on_the_results": {"doubts": ["The route by Ni vacancies has doubts, which its own record lists."]}, "run_times": ["r²SCAN relaxation of the perfect supercell, in our DFT code (96 atoms): 31 s on 16 vCPUs (AMD EPYC).", "r²SCAN single points at the full cutoff, on the fine mesh with a search for lower electronic states, and on the coarse mesh, in our DFT code, 3 runs (96 atoms): 29 to 47 s each on one H100.", "single points in PBEsol, RPBE, optB86b-vdW, in our DFT code, 3 runs (96 atoms): 10 to 16 s each on one H100.", "relaxations of a reference crystal or molecule in each functional, in our DFT code, 8 runs (1 to 12 atoms): 6 to 52 s each on 8 vCPUs (AMD EPYC).", "a search for single sites' forms with the learned potential PET-OMat-S 1.0, which only proposes structures, 2 runs (96 atoms): 58 to 108 s each on 4 vCPUs (AMD EPYC).", "r²SCAN relaxations of one site, in our DFT code, 2 runs (96 atoms): 43 to 98 s each on 8 vCPUs (AMD EPYC 9755, Intel Xeon 6975P-C)."]}